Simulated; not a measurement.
{"formula": "LaSiO3F", "space_group": "P-62c", "property": "lattice thermal conductivity", "of": {"temperature_K": 600}, "method": {"name": "the phonons' Boltzmann equation with three-phonon, four-phonon and isotope scattering, and wave-like tunnelling between branches, on forces from r²SCAN", "program": "The DFT code, phono3py 4.13 and FourPhonon 1.3, with our own scripts for the force constants", "known_error": "In our test of r²SCAN near 300 K on 7 crystals with such strongly damped phonons, it was typically a factor of 1.4 from the measured value, and mostly too low."}, "notes": ["The conductivity is a mean over directions, for the perfect lattice as it is at 0 K, whether or not that survives to this temperature.", "The force constants were fitted to the forces in 40 randomly displaced supercells, with Born charges found by perturbation theory with r²SCAN.", "The strongest bonds set the cubic forces' share, which says little of a loosely held atom.", "The carriers' medians are weighted by the heat that each mode carries, and that of the free path needn't be the product of the other two. These medians follow whichever modes still carry the heat, so more scattering can raise them.", "Branches are counted from the lowest at each wavevector.", "The phonons' mesh has 147 wavevectors, and a listed mode's share of the heat is that of all its equivalent wavevectors together. The modes nearest Γ also stand for the longer waves that the mesh misses, so their shares, and those of the lowest frequencies, depend on the mesh. The four-phonon rates are sampled at random, so the lifetime and share of a mode that is scattered mostly that way can be far off.", "Tunnelling between branches is in the conductivity, and is left out of the shares of the heat and of the medians.", "The grains' walls are taken to scatter every phonon.", "An element's sites are numbered in the order in which the structure lists them.", "Wavevectors q are in the reciprocal axes of the conventional cell.", "The remaining notes are on the crystal's structure and ground state.", "The gap in r²SCAN is typically 20 to 30% too narrow, by our tests."], "caution": "Some of these results are doubtful; see the notes after them.", "structure": {"cell": {"a": 7.082, "c": 10.892}, "sites": [["La", "6g", 0.3558, 0, 0], ["Si", "6h", 0.0468, 0.7751, 0.25], ["O", "6h", 0.2351, 0.0414, 0.25], ["O", "12i", 0.0772, 0.6815, 0.1232], ["F", "2a", 0, 0, 0], ["F", "4f", "1/3", "2/3", 0.5749]], "relaxed_in": "r²SCAN", "starting_structure": "a measured one from the Crystallography Open Database"}, "values": {"conductivity_W_per_m_K": 1.4, "conductivity_by_axis_W_per_m_K": {"a": 1.4, "b": 1.4, "c": 1.3}, "isotopically_pure_conductivity_W_per_m_K": 1.4, "conductivity_in_100_nm_grains_W_per_m_K": 1.3, "frequency_below_which_heat_is_carried_in_100_nm_grains_cm-1": {"50%": 59, "90%": 452}, "percent_of_heat_by_the_lowest_three_branches_in_100_nm_grains": 52, "lattice_thermal_diffusivity_mm2_per_s": 0.48, "isochoric_heat_capacity_MJ_per_m3_K": 2.83, "heat_carriers": {"median_free_path_nm": 6.3, "median_speed_km_per_s": 2.7, "median_lifetime_ps": 2.7, "percent_of_heat_capacity_that_carries_half_the_heat": 0.55}, "frequency_below_which_heat_is_carried_cm-1": {"50%": 53, "90%": 362}, "percent_of_heat_by_frequency_cm-1": {"0 to 100": 72, "100 to 200": 10, "200 to 300": 4, "300 to 400": 4, "400 to 500": 2, "500 to 600": 1, "600 to 700": 0, "700 to 800": 0, "800 to 900": 0, "900 to 1000": 2, "over 1000": 4}, "percent_of_heat_by_branch": {"1": 18, "2": 26, "3": 14, "4": 2, "5": 9, "6": 1, "7 to 108": 32}, "modes_that_carry_the_most_heat": [{"branch": 3, "at": "q = (1/7, 0, 0)", "equivalent_wavevectors": 6, "frequency_cm-1": 45, "speed_km_per_s": 5.4, "lifetime_ps": 5.0, "percent_of_heat": 10.3}, {"branch": 2, "at": "q = (1/7, 0, 0)", "equivalent_wavevectors": 6, "frequency_cm-1": 23, "speed_km_per_s": 3.0, "lifetime_ps": 14, "percent_of_heat": 8.9}, {"branch": 2, "at": "q = (1/7, 0, 1/3)", "equivalent_wavevectors": 12, "frequency_cm-1": 42, "speed_km_per_s": 3.0, "lifetime_ps": 4.9, "percent_of_heat": 7.2}, {"branch": 1, "at": "q = (1/7, 0, 0)", "equivalent_wavevectors": 6, "frequency_cm-1": 23, "speed_km_per_s": 2.8, "lifetime_ps": 10, "percent_of_heat": 5.8}, {"branch": 1, "at": "q = (1/7, 0, 1/3)", "equivalent_wavevectors": 12, "frequency_cm-1": 36, "speed_km_per_s": 2.5, "lifetime_ps": 4.4, "percent_of_heat": 4.6}, {"branch": 5, "at": "q = (0, 0, 1/3)", "equivalent_wavevectors": 2, "frequency_cm-1": 62, "speed_km_per_s": 5.5, "lifetime_ps": 3.0, "percent_of_heat": 3.4}, {"branch": 5, "at": "q = (1/7, 0, 1/3)", "equivalent_wavevectors": 12, "frequency_cm-1": 68, "speed_km_per_s": 3.3, "lifetime_ps": 1.9, "percent_of_heat": 3.3}, {"branch": 2, "at": "q = (1/7, 1/7, 0)", "equivalent_wavevectors": 6, "frequency_cm-1": 38, "speed_km_per_s": 2.8, "lifetime_ps": 5.2, "percent_of_heat": 2.5}], "heat_capacity_weighted_anharmonic_linewidth_percent_of_frequency": 4.6, "cubic_forces_at_classical_thermal_displacements_percent_of_harmonic": 20, "four_phonon_percent_of_heat_carrying_phonons_scattering": 17, "tunnelling_percent_of_conductivity": 44}, "ground_state": {"method": "r²SCAN", "program": "dft", "energy_above_hull_meV_per_atom": 0, "magnetic_order": "none"}, "notes_on_the_results": {"notes": ["The conductivity would be 13% higher without four-phonon scattering, and unchanged in the relaxation-time approximation.", "Our own correction for the longest sound waves, which phono3py's mesh samples poorly, gives 10% of the conductivity.", "Tunnelling isn't calculated again for the mean values without four-phonon scattering, with one isotope of each element and in grains, but is held at 0.59 W/(m K).", "By the fitted force constants, the lowest optical mode at Γ is 60 cm⁻¹, moving the atoms mostly perpendicular to c, with 88% of its kinetic energy on La; and the lowest mode of the waves that double the cell, at A, is 43 cm⁻¹, moving the atoms mostly perpendicular to c, with 70% of its kinetic energy on La and 15% on O (10% on O2).", "At 600 K its phonons are strongly damped. Heat then also shifts their frequencies, which is left out, and can change the value by a third or more.", "A separate calculation of its harmonic spectrum, by frozen waves, found no imaginary mode at its own wavevectors."]}, "run_times": {"this_property": ["Drawing of randomly displaced supercells: 2 s on 4 vCPUs (Intel Xeon).", "r²SCAN single point, 40 runs: from 10 s (144 atoms, 1 k-point) to 99 s (180 atoms, 6 k-points) on 16 vCPUs (AMD EPYC), summing to 16 min.", "r²SCAN single point, 4 runs (108 atoms, 1 k-point): 31 s each on 4 vCPUs (AMD EPYC), summing to 2.1 min.", "r²SCAN DFPT permittivity and Born charges with their ground state (36 atoms, 48 k-points, further k-points of its own for the field's response): 26 s on 16 vCPUs (Intel Xeon).", "phono3py and FourPhonon, phonon Boltzmann transport with three-phonon scattering and randomly sampled four-phonon processes, after a fit of force constants to given forces (36 atoms, 147 three-phonon q-points): 4.4 min on 16 vCPUs (AMD EPYC).", "Together these used 5.7 vCPU-hours."]}}